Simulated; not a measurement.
{"formula": "Nb2AuB2", "space_group": "Cmmm", "property": "plasma frequency and Fermi velocity", "method": {"name": "r²SCAN", "program": "The DFT code and BoltzTraP2 26.3.1", "known_error": "In our tests on 28 metals, its plasma frequencies missed the measured ones by 13% in the median and were mostly too high, most of all in the magnets Fe and FeSn, at 1.7 and 2.6 times the measured."}, "notes": ["BoltzTraP2 interpolated the bands from 528 irreducible k-points. The sums over the Fermi surface are at 300 K, without spin–orbit coupling. The plasma frequency is Drude's, unscreened. All electrons are taken to have one mean free path λ, which isn't calculated. Correlations that make electrons heavier are left out."], "structure": {"cell": {"a": 3.051, "b": 12.744, "c": 3.272}, "sites": [["Nb", "4i", 0, 0.1472, 0], ["Au", "2c", 0.5, 0, 0.5], ["B", "4j", 0, 0.2815, 0.5]], "relaxed_in": "r²SCAN", "starting_structure": "a calculated one from the Open Quantum Materials Database"}, "values": {"plasma_frequency_eV": 4.28, "rms_fermi_velocity_1e5_m_per_s": 5.03, "resistivity_times_mean_free_path_1e-16_ohm_m2": 15.3, "lowest_plasma_frequency_eV": 2.96, "highest_plasma_frequency_eV": 5.0, "resistivity_times_mean_free_path_along_best_axis_1e-16_ohm_m2": 11.5, "resistivity_times_mean_free_path_along_worst_axis_1e-16_ohm_m2": 24.5}, "ground_state": {"method": "r²SCAN", "program": "dft", "energy_above_hull_meV_per_atom": 89, "magnetic_order": "none"}, "notes_on_the_results": {"notes": ["The plasma frequency is 5.00 eV along a, 4.61 along c and 2.96 along b, with a root mean square of 4.28. On their own k-mesh, these sums have 0.35 states per eV and atom at the Fermi level.", "The resistivity times λ is 11.5 × 10⁻¹⁶ Ω m² along a, 14.7 along c and 24.5 along b, with a harmonic mean of 15.3."]}, "run_times": {"this_property": ["r²SCAN single point with band energies, 3 runs (5 atoms, 720 k-points): from 12 s (bands at 320 k-points) to 15 s (bands at 528 k-points) on 4 vCPUs (AMD EPYC), summing to 40 s.", "BoltzTraP2, band interpolation and Boltzmann transport, 2 runs (5 atoms, 4 bands): 7 s (192 irreducible k-points) and 9 s (528 irreducible k-points) on 4 vCPUs (AMD EPYC).", "Together these used 3.7 vCPU-minutes."]}}